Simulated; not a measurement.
{"material": "amorphous Al₆₂Hf₃₈ oxide", "family": "amorphous high-κ oxides", "design": {"base": "Al", "second": "Hf", "second_percent": 38, "third": null, "third_percent": 0, "fourth": null, "fourth_percent": 0, "nitrogen": 0}, "nominal_atomic_percent": {"Al": 23.05, "Hf": 14.13, "O": 62.83}, "method": "One cell of this glass, which learned potentials quenched from the melt and DFT then relaxed. One cell's values scatter about the glass's. Springs kept the hot anions from pairing. So fast a quench leaves more disorder than a real glass has, and the composition may really crystallise or unmix. VASP then calculated the cells in r²SCAN+rVV10 at one k-point, without spin. A cell counts as relaxed if no force is over 0.15 eV/Å. A learned potential proposes how the ions follow a strain or a field, and directions in which it slides are pinned. That can leave one cell's modulus a fifth too high. The moduli are Voigt's averages, an upper bound. Neighbours are counted within 1.32 times the cation's usual distance to its three nearest anions, and their means are over the cations. The mean bond length averages each kind of bond's median. The formation energy is from the elements' crystals and molecules, whose runs had their own cutoff and k-meshes, with no correction. The electrons' responses are plain r²SCAN's. The spectrum is of independent electrons on a finer mesh, with the empty bands raised by HSE06's shift. Tauc's line is fitted where α is 30,000 to 200,000 per cm, and no gap is given where it ends well below the cells' lowest transitions. The index is at 633 nm, from ε∞ in a finite field, with that spectrum's dispersion.", "check_against_measurements": {"summary": "Against measurements on dense films and bulk glasses of oxides and oxynitrides, this method's mean error, and its root-mean-square error in a change, were: density 1% low and 5% (45 cases); Young's modulus 18% low and 21% (29 cases); index 1% high and 3% (34 cases); dielectric constant κ 3% low and 37% (76 cases); Tauc gap 13% low and 23% (31 cases, and 1 with no value). Over amorphous materials of all sorts, they were 1% high and 2% for 50 bond lengths, and 1% high and 13% for 53 coordination numbers. No formation energy or thermal conductivity was compared.", "properties": {"density": {"bar": "met", "least_change_taken_as_resolved": "12%"}, "Young's modulus": {"bar": "missed, with an error in a change of 21% (23% among films), against a bar of 11% and 64% for predicting no change", "least_change_taken_as_resolved": "26%"}, "refractive index": {"bar": "missed, with an error in a change of 4.1% among films, against a bar of 3.5% and 19% for predicting no change", "least_change_taken_as_resolved": "7%"}, "dielectric constant κ": {"bar": "missed, with an error in a change of 37% (45% among films), against a bar of 15% and 90% for predicting no change", "least_change_taken_as_resolved": "57%"}, "Tauc gap": {"bar": "missed, with an error in a change of 23%, against a bar of 9% and 39% for predicting no change", "least_change_taken_as_resolved": "26%"}, "mean bond length": {"bar": "missed, with an error in a change of 2.7% among films, against a bar of 2% and 22% for predicting no change", "least_change_taken_as_resolved": "4%"}, "mean coordination number": {"bar": "missed, with an error in a change of 13% (15% among films), against a bar of 10% and 69% for predicting no change", "least_change_taken_as_resolved": "17%"}}}, "atoms_in_the_cell": {"Al": 22, "Hf": 14, "O": 61}, "density_g_per_cm3": 6.329, "youngs_modulus_gpa": 181.918, "mean_coordination": 5.556, "mean_bond_length_angstrom": 1.974, "formation_energy_ev_per_atom": -3.442, "static_dielectric_constant": 14.337, "refractive_index": 1.891, "tauc_gap_ev": 5.829, "bulk_modulus_gpa": 151.151, "shear_modulus_gpa": 70.0, "electronic_dielectric_constant": 3.5, "hse06_gap_between_levels_at_gamma_ev": 5.155, "failures": [], "structure_from_the_learned_potential": {"cubic_cell_side_angstrom": 10.234, "positions_angstrom": {"Al": [[7.545, 1.886, 9.168], [10.16, 7.847, 0.95], [5.258, 7.983, 5.059], [9.832, 0.507, 9.484], [2.649, 7.808, 2.639], [7.957, 9.811, 1.317], [9.849, 4.875, 5.97], [1.512, 4.015, 3.354], [7.412, 6.258, 5.092], [0.01, 6.234, 3.46], [9.971, 3.056, 8.276], [7.227, 3.381, 6.212], [8.281, 3.532, 3.67], [7.64, 8.904, 6.899], [4.404, 1.13, 9.596], [2.732, 3.797, 6.228], [4.694, 3.564, 8.178], [5.073, 9.174, 1.373], [0.37, 8.337, 8.234], [2.195, 1.282, 4.148], [1.852, 10.156, 1.31], [2.144, 1.126, 8.368]], "Hf": [[4.674, 8.489, 8.295], [9.813, 1.364, 6.073], [6.088, 3.211, 1.379], [1.915, 5.798, 8.79], [2.402, 6.725, 5.686], [4.625, 6.056, 0.174], [2.522, 2.875, 0.831], [7.463, 6.503, 1.919], [4.157, 5.499, 3.34], [7.318, 5.539, 8.396], [7.165, 0.688, 3.975], [9.332, 4.144, 0.563], [4.881, 0.847, 6.295], [9.896, 9.014, 4.19]], "O": [[8.52, 5.822, 6.633], [5.808, 9.664, 4.75], [4.099, 7.81, 6.458], [5.535, 4.372, 9.687], [7.959, 5.711, 0.065], [5.912, 6.594, 4.004], [0.945, 8.346, 2.538], [8.118, 0.33, 10.0], [5.001, 9.722, 9.963], [5.912, 6.926, 8.805], [1.791, 2.916, 4.762], [0.656, 7.349, 9.686], [3.55, 7.611, 4.133], [4.529, 2.063, 0.969], [8.903, 8.374, 7.936], [3.587, 0.657, 4.874], [0.718, 3.643, 1.791], [9.904, 6.183, 1.707], [1.908, 1.283, 2.419], [4.105, 2.69, 6.603], [7.788, 2.617, 0.615], [3.403, 7.267, 9.351], [6.187, 4.294, 7.256], [0.86, 0.22, 4.865], [5.82, 1.926, 8.705], [0.179, 2.205, 9.848], [3.365, 4.825, 7.736], [1.788, 5.797, 3.587], [1.145, 2.244, 7.289], [6.796, 7.588, 6.059], [6.715, 2.47, 3.153], [8.085, 4.481, 2.227], [8.755, 10.064, 2.906], [5.614, 5.091, 1.92], [5.775, 7.542, 1.255], [0.297, 4.616, 9.053], [6.687, 1.773, 5.794], [3.425, 6.539, 1.785], [1.28, 5.009, 6.45], [9.173, 3.328, 6.519], [6.384, 10.109, 2.106], [8.405, 8.142, 1.152], [8.587, 9.851, 5.593], [0.791, 10.084, 8.237], [3.602, 5.071, 5.221], [3.646, 0.205, 7.88], [8.524, 6.997, 3.781], [9.884, 4.597, 4.184], [8.897, 1.339, 7.945], [2.841, 4.785, 0.094], [7.31, 4.456, 4.827], [3.222, 3.774, 2.637], [2.506, 0.771, 10.162], [3.311, 2.551, 9.015], [3.333, 9.223, 1.849], [8.272, 3.632, 8.797], [6.142, 9.666, 7.425], [0.254, 9.704, 0.603], [8.919, 2.021, 4.372], [0.487, 7.347, 4.949], [1.577, 7.41, 7.37]]}}, "structure_relaxed_by_dft": {"cubic_cell_side_angstrom": 10.22, "positions_angstrom": {"Al": [[7.542, 1.88, 9.148], [10.124, 7.815, 0.945], [5.255, 7.973, 5.047], [9.828, 0.493, 9.488], [2.598, 7.74, 2.65], [7.914, 9.784, 1.321], [9.854, 4.883, 5.939], [1.496, 4.022, 3.351], [7.42, 6.257, 5.089], [0.043, 6.275, 3.423], [9.959, 3.055, 8.26], [7.233, 3.389, 6.216], [8.27, 3.529, 3.658], [7.626, 8.897, 6.899], [4.398, 1.139, 9.581], [2.737, 3.79, 6.215], [4.699, 3.569, 8.156], [5.025, 9.155, 1.39], [0.377, 8.315, 8.222], [2.182, 1.274, 4.145], [1.868, 10.167, 1.29], [2.141, 1.134, 8.351]], "Hf": [[4.659, 8.481, 8.296], [9.802, 1.371, 6.054], [6.085, 3.212, 1.365], [1.912, 5.789, 8.778], [2.424, 6.715, 5.689], [4.625, 6.05, 0.163], [2.516, 2.885, 0.819], [7.44, 6.487, 1.927], [4.159, 5.485, 3.327], [7.314, 5.549, 8.38], [7.149, 0.695, 3.966], [9.321, 4.151, 0.564], [4.887, 0.844, 6.292], [9.852, 8.976, 4.212]], "O": [[8.525, 5.817, 6.622], [5.803, 9.654, 4.763], [4.107, 7.803, 6.449], [5.536, 4.357, 9.668], [7.927, 5.702, 0.064], [5.933, 6.592, 3.982], [0.856, 8.196, 2.582], [8.115, 0.325, 9.997], [4.963, 9.713, 9.967], [5.896, 6.922, 8.802], [1.786, 2.914, 4.753], [0.644, 7.322, 9.672], [3.563, 7.593, 4.119], [4.522, 2.063, 0.966], [8.892, 8.359, 7.934], [3.574, 0.651, 4.876], [0.716, 3.641, 1.783], [9.857, 6.134, 1.678], [1.907, 1.288, 2.414], [4.109, 2.69, 6.592], [7.785, 2.614, 0.605], [3.389, 7.268, 9.349], [6.176, 4.313, 7.234], [0.845, 0.221, 4.854], [5.813, 1.919, 8.682], [0.197, 2.194, 9.828], [3.377, 4.842, 7.717], [1.813, 5.814, 3.569], [1.15, 2.243, 7.272], [6.791, 7.574, 6.061], [6.696, 2.475, 3.149], [8.054, 4.467, 2.222], [8.724, 10.028, 2.908], [5.61, 5.086, 1.906], [5.758, 7.54, 1.254], [0.292, 4.612, 9.042], [6.691, 1.78, 5.793], [3.43, 6.526, 1.774], [1.292, 5.0, 6.445], [9.176, 3.332, 6.493], [6.344, 10.099, 2.109], [8.378, 8.123, 1.148], [8.563, 9.842, 5.599], [0.797, 10.062, 8.24], [3.602, 5.051, 5.202], [3.639, 0.208, 7.866], [8.534, 7.012, 3.778], [9.901, 4.615, 4.153], [8.895, 1.341, 7.935], [2.838, 4.786, 0.088], [7.33, 4.46, 4.825], [3.21, 3.775, 2.626], [2.514, 0.784, 10.136], [3.31, 2.566, 8.995], [3.267, 9.174, 1.855], [8.254, 3.629, 8.761], [6.137, 9.656, 7.435], [0.279, 9.669, 0.628], [8.911, 2.019, 4.345], [0.497, 7.33, 4.987], [1.595, 7.402, 7.37]]}}, "run_times": ["melt and quench on the learned potential PET-MAD-S 1.6 (with VASP's single points, to correct its pressure), 2 runs (97 atoms): 5,755 to 5,774 s each on 4 vCPUs (Intel Xeon).", "r²SCAN+rVV10 relaxation in VASP, 6 runs (97 to 102 atoms): 198 to 741 s each on 16 vCPUs (AMD EPYC, Intel Xeon).", "r²SCAN response to a field in VASP, 4 runs (97 to 102 atoms): 584 to 1,551 s each on 16 vCPUs (AMD EPYC, Intel Xeon).", "r²SCAN+rVV10 force constants in VASP, 4 runs (97 to 102 atoms): 416 to 525 s each on 16 vCPUs (AMD EPYC, Intel Xeon).", "r²SCAN+rVV10 elastic constants in VASP, 6 runs (97 to 102 atoms): 603 to 1,373 s each on 16 vCPUs (AMD EPYC, Intel Xeon).", "HSE06 levels in VASP, 4 runs (97 to 102 atoms): 119 to 205 s each on 16 vCPUs (AMD EPYC).", "r²SCAN optical spectrum in VASP, 4 runs (97 to 102 atoms): 352 to 506 s each on 16 vCPUs (AMD EPYC, Intel Xeon).", "melt and quench on the learned potential PET-MAD-S 1.6, 4 runs (97 to 102 atoms): 4,999 to 9,044 s each on 4 vCPUs (AMD EPYC)."]}